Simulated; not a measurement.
{"material": "amorphous W₇₀Ti₃₀", "family": "amorphous metals", "design": {"base": "W", "second": "Ti", "second_percent": 30, "third": null, "third_percent": 0, "fourth": null, "fourth_percent": 0}, "nominal_atomic_percent": {"Ti": 30.0, "W": 70.0}, "method": "One cell of this glass, which learned potentials quenched from the melt and DFT then relaxed. One cell's values scatter about the glass's. So fast a quench leaves more disorder than a real glass has, and the composition may really crystallise or unmix. VASP then calculated the cells in r²SCAN at one k-point, without spin. A cell counts as relaxed if no force is over 0.15 eV/Å. For the moduli, our DFT code relaxed the atoms of this cell further, to a tolerance of 0.01 eV/Å, in r²SCAN at one k-point, at VASP's volume and with spin treated as in VASP. No atom moved by more than 0.04 Å. Our DFT code then relaxed the atoms again under each of six strains, at ±1%. A cell gives no moduli if an atom then moves by over 0.15 Å. One k-point is coarse for a metal, so a finer mesh could move the moduli either way. The moduli are Voigt's averages, an upper bound. Neighbours are counted within the mean of their solid-angle shells, and their means are over the atoms. The mean bond length averages each kind of bond's median. The formation energy is from the elements' crystals and molecules, whose runs had their own cutoff and k-meshes, with no correction.", "check_against_measurements": {"summary": "Against measurements on amorphous metals, this method's mean error, and its root-mean-square error in a change, were: density 3% high and 9% (31 cases); Young's modulus 9% low and 17% (58 cases, and 2 with no value). Over amorphous materials of all sorts, they were 1% high and 2% for 50 bond lengths, and 1% high and 13% for 53 coordination numbers. No formation energy or thermal conductivity was compared. Magnetisations were compared almost only for alloys rich in Fe, Co and Ni. The spins start parallel, so a dilute alloy can keep a moment here and really be no ferromagnet, as Co₄₅Y₅₅ did, with 0.12 T. Moduli for which DFT relaxed the atoms under strain, as here, weren't compared with measurements. In those that were, a learned potential proposed how the atoms shift, which relaxes them less fully, and so gives stiffer values. So this record's method is probably further below measured moduli, on average, than that comparison shows.", "properties": {"density": {"bar": "missed, with an error in a change of 9%, against a bar of 5.5% and 80% for predicting no change", "least_change_taken_as_resolved": "10%"}, "Young's modulus": {"bar": "unchecked", "least_change_taken_as_resolved": "22%"}}}, "atoms_in_the_cell": {"Ti": 30, "W": 70}, "density_g_per_cm3": 14.379, "youngs_modulus_gpa": 165.493, "mean_coordination": 13.02, "mean_bond_length_angstrom": 2.895, "formation_energy_ev_per_atom": 0.224, "bulk_modulus_gpa": 218.156, "shear_modulus_gpa": 60.242, "failures": [], "structure_from_the_learned_potential": {"cubic_cell_side_angstrom": 11.831, "positions_angstrom": {"Ti": [[4.572, 8.777, 0.528], [1.179, 0.248, 7.037], [0.6, 8.433, 2.77], [1.194, 3.446, 8.015], [4.349, 2.21, 3.413], [1.243, 10.946, 2.393], [1.822, 1.992, 2.207], [8.641, 8.349, 5.825], [6.675, 11.562, 0.065], [2.832, 6.319, 11.509], [3.456, 10.672, 8.302], [6.499, 3.468, 1.086], [5.294, 4.883, 3.252], [7.236, 8.292, 0.41], [2.921, 6.687, 2.353], [9.538, 3.635, 10.781], [7.035, 6.065, 5.175], [0.29, 4.888, 10.474], [5.338, 5.521, 7.661], [10.05, 6.603, 10.19], [8.094, 3.572, 3.401], [0.966, 9.959, 4.96], [1.705, 7.273, 5.114], [1.9, 2.614, 5.37], [9.161, 9.701, 10.544], [5.944, 9.807, 9.799], [7.795, 7.54, 8.944], [10.425, 11.448, 8.452], [6.443, 2.534, 7.773], [10.341, 10.143, 3.481]], "W": [[3.121, 7.576, 7.579], [7.715, 5.94, 2.122], [1.168, 4.577, 1.346], [8.878, 3.6, 6.003], [11.086, 7.823, 5.384], [0.87, 10.658, 9.836], [0.129, 0.669, 4.363], [4.036, 1.092, 6.474], [8.162, 8.372, 3.268], [9.901, 0.565, 11.075], [2.646, 0.149, 4.355], [8.718, 10.836, 1.623], [6.731, 0.951, 2.489], [0.701, 7.825, 9.95], [11.529, 2.663, 0.419], [2.411, 4.595, 3.869], [2.643, 5.091, 6.485], [0.389, 6.354, 7.769], [2.015, 9.227, 0.475], [7.692, 0.108, 9.271], [5.347, 6.952, 10.009], [5.587, 8.436, 7.531], [3.739, 4.047, 1.301], [11.123, 3.207, 3.459], [4.821, 3.799, 5.633], [11.714, 4.802, 5.682], [2.524, 1.199, 9.389], [11.829, 5.945, 3.219], [10.999, 0.571, 1.86], [9.319, 1.124, 4.037], [2.267, 3.248, 10.988], [5.611, 7.507, 2.831], [5.363, 6.039, 0.695], [10.571, 4.255, 8.24], [7.802, 4.759, 8.841], [9.112, 2.198, 8.666], [11.708, 1.87, 9.553], [3.669, 11.056, 10.991], [6.046, 8.977, 5.055], [9.417, 6.178, 7.055], [7.703, 5.591, 11.283], [11.286, 9.902, 0.493], [5.956, 11.348, 7.057], [1.35, 0.438, 11.827], [5.117, 11.479, 4.366], [6.602, 1.822, 5.072], [10.44, 10.776, 6.019], [5.133, 0.864, 9.441], [6.178, 10.035, 2.411], [9.434, 5.894, 4.183], [7.797, 10.917, 4.621], [8.911, 2.021, 1.304], [0.274, 6.975, 0.581], [3.417, 9.249, 3.361], [10.958, 2.012, 6.478], [2.804, 5.513, 9.146], [9.8, 7.794, 1.381], [8.038, 9.972, 7.649], [3.767, 3.139, 8.102], [3.499, 9.739, 5.939], [10.085, 4.896, 1.274], [10.274, 8.592, 8.121], [3.195, 8.609, 9.901], [5.055, 4.131, 10.34], [8.472, 0.726, 6.655], [4.297, 1.711, 0.181], [4.333, 6.82, 5.167], [3.927, 11.494, 1.787], [7.157, 2.356, 10.664], [0.937, 9.242, 7.524]]}}, "structure_relaxed_by_dft": {"cubic_cell_side_angstrom": 11.821, "positions_angstrom": {"Ti": [[4.544, 8.727, 0.513], [1.177, 0.219, 7.01], [0.688, 8.421, 2.774], [1.185, 3.427, 7.982], [4.299, 2.243, 3.467], [1.204, 10.919, 2.343], [1.805, 1.981, 2.239], [8.604, 8.364, 5.794], [6.615, 11.536, 0.063], [2.815, 6.325, 11.483], [3.488, 10.682, 8.259], [6.422, 3.426, 1.113], [5.34, 4.874, 3.281], [7.19, 8.265, 0.306], [2.955, 6.688, 2.348], [9.535, 3.652, 10.79], [7.043, 6.03, 5.326], [0.271, 4.929, 10.489], [5.343, 5.516, 7.693], [9.989, 6.606, 10.233], [8.087, 3.621, 3.458], [0.935, 9.927, 4.917], [1.714, 7.246, 5.123], [1.88, 2.568, 5.388], [9.054, 9.651, 10.574], [5.934, 9.752, 9.77], [7.762, 7.519, 8.922], [10.465, 11.37, 8.553], [6.493, 2.5, 7.789], [10.338, 10.108, 3.419]], "W": [[3.096, 7.559, 7.578], [7.827, 5.941, 2.058], [1.186, 4.587, 1.34], [8.889, 3.589, 6.026], [11.071, 7.83, 5.443], [1.043, 10.659, 9.765], [0.107, 0.656, 4.335], [4.069, 1.12, 6.459], [8.183, 8.383, 3.192], [9.814, 0.621, 11.131], [2.629, 0.137, 4.342], [8.658, 10.843, 1.605], [6.702, 0.992, 2.506], [0.695, 7.829, 9.974], [11.542, 2.643, 0.409], [2.409, 4.571, 3.867], [2.637, 5.09, 6.482], [0.385, 6.354, 7.803], [2.012, 9.209, 0.449], [7.707, 0.088, 9.311], [5.35, 6.974, 10.016], [5.577, 8.409, 7.48], [3.716, 4.044, 1.331], [11.154, 3.227, 3.457], [4.814, 3.785, 5.663], [11.686, 4.792, 5.691], [2.522, 1.199, 9.34], [11.812, 5.958, 3.25], [10.956, 0.561, 1.828], [9.294, 1.153, 4.009], [2.243, 3.213, 10.983], [5.656, 7.48, 2.827], [5.345, 6.027, 0.675], [10.553, 4.266, 8.281], [7.785, 4.735, 8.841], [9.113, 2.165, 8.696], [11.682, 1.856, 9.536], [3.706, 11.071, 10.985], [6.038, 8.986, 4.998], [9.409, 6.187, 7.079], [7.638, 5.464, 11.314], [11.305, 9.921, 0.293], [5.992, 11.35, 7.042], [1.407, 0.452, 11.802], [5.113, 11.47, 4.356], [6.602, 1.864, 5.065], [10.455, 10.76, 6.005], [5.144, 0.836, 9.429], [6.131, 10.026, 2.356], [9.409, 5.927, 4.23], [7.774, 10.946, 4.561], [8.889, 2.117, 1.341], [0.245, 6.992, 0.626], [3.429, 9.24, 3.355], [10.97, 1.997, 6.488], [2.767, 5.474, 9.139], [9.699, 7.875, 1.169], [8.073, 9.979, 7.661], [3.787, 3.152, 8.113], [3.483, 9.699, 5.937], [10.169, 4.908, 1.279], [10.258, 8.577, 8.155], [3.213, 8.619, 9.877], [5.031, 4.133, 10.354], [8.499, 0.709, 6.662], [4.313, 1.743, 0.149], [4.344, 6.788, 5.195], [3.897, 11.504, 1.792], [7.134, 2.36, 10.662], [0.937, 9.239, 7.471]]}}, "run_times": ["tight r²SCAN relaxation in our DFT code, 4 runs (100 atoms): 28 to 48 s each on 16 vCPUs (AMD EPYC, Intel Xeon).", "r²SCAN relaxations in our DFT code at a strain of each sign, 20 runs (100 atoms): 53 to 136 s each on 16 vCPUs (AMD EPYC, Intel Xeon)."]}